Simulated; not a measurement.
{"formula": "BaAl2O4", "space_group": "P6_322", "property": "large polarons", "method": {"name": "r²SCAN, by Fröhlich's model and Feynman's solution of it, from the band masses, the Born charges and the vibrations at Γ", "program": "dft", "known_error": "In our tests on six simple semiconductors and halides, the electrons' coupling lay within 20% of the value that follows from measurements in five (listed by Devreese, arXiv:cond-mat/0004497) and was half of it in CuCl (whose measured phonon we took from memory), and holes, edges of d or f bands and compounds of Pb, Bi or Po weren't tested."}, "notes": ["Masses are in electron masses, at the polar phonons' energy from each band edge, and α is the Fröhlich coupling. The model leaves out short-range forces, which can trap a carrier whatever its α.", "Here k is in the reciprocal vectors of the cell that is given.", "The remaining notes are on the crystal's structure and ground state.", "The gap in r²SCAN is typically 20 to 30% too narrow, by our tests."], "caution": "Some of these results are doubtful; see the notes after them.", "structure": {"cell": {"a": 5.204, "c": 8.895}, "sites": [["Ba", "2b", 0, 0, 0.25], ["Al", "4f", "1/3", "2/3", 0.0541], ["O", "2c", "1/3", "2/3", 0.25], ["O", "6g", 0.6464, 0, 0]], "relaxed_in": "r²SCAN", "starting_structure": "a calculated one from the Materials Project"}, "values": {"electron_frohlich_coupling": 3.69, "electron_polaron_binding_meV": 156, "electron_polaron_mass_m_e": 1.1, "hole_frohlich_coupling": null, "hole_polaron_binding_meV": null, "hole_polaron_mass_m_e": null, "mean_longitudinal_polar_phonon_meV": 40}, "ground_state": {"method": "r²SCAN", "program": "dft", "energy_above_hull_meV_per_atom": 0, "magnetic_order": "none"}, "notes_on_the_results": {"notes": ["ε∞ is 2.86 and ε₀ is 12.6, and 1/ε∞ − 1/ε₀, as a mean over directions, is 0.271. The longitudinal polar modes that screen most lie between 15 and 118 meV. One mean stands for them only roughly.", "Electrons, at Γ: the conductivity mass is 0.46, and α uses ⟨√m⟩² = 0.46. Summed over the polar modes, α is 3.69, and with a mean phonon of 40 meV the length √(ħ/2mω) is 14.3 Å. The polaron is bound by 156 meV, and its mass is 1.1.", "Holes, at a point near k = (0.35, 0.3, 0): the conductivity mass is 3.4, and α uses ⟨√m⟩² = 5.3. Summed over the polar modes, α is 12.77, and with a mean phonon of 39 meV the length √(ħ/2mω) is 4.3 Å. The polaron is bound by 796 meV, and its mass is 7400. With the band's anisotropy, the coupling is taken to add to the polaron's mass as α = 18.93 would in a round band. By direction and band, the masses run from about 1.3 to 18 or more, so one mass stands for them only roughly. The polaron's binding and mass are unsure, since so strongly coupled a carrier may well trap itself and hop, which a large polaron's model doesn't describe. None of these numbers for the holes counts as a value, since in r²SCAN another valley at a point near k = (0.01, 0, 0.37), or a flat stretch of the band, lies within 0.05 eV of their edge, and the model leaves that out.", "The remaining notes are on the crystal's structure and ground state.", "The crystal's relaxation began in space group C2 with 14 atoms in the primitive cell, and ended within 0.03 Å of the higher symmetry of space group P6_322."]}, "run_times": {"this_property": ["r²SCAN DFPT Γ-point phonons, permittivity and Born charges with their ground state (14 atoms, 50 k-points, further k-points of its own for the field's response): 41 s on 16 vCPUs (AMD EPYC).", "r²SCAN single point with band energies, 2 runs (14 atoms, 50 k-points): 11 s (bands at 196 k-points) and 15 s (bands at 105 k-points) on 16 vCPUs (AMD EPYC).", "r²SCAN single point with band energies, 2 runs (14 atoms, 50 k-points): 16 s (bands at 17 k-points) and 17 s (bands at 34 k-points) on 4 vCPUs (AMD EPYC).", "Together these used 20 vCPU-minutes."]}}